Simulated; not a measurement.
{"formula": "WMoSe2S2", "space_group": "P-6m2", "property": "a calculation that gave no result", "of": {"calculation": "the study of a defect in HSE06", "settings": {"put": "Re", "on": "Mo"}}, "method": {"name": "the study of a defect in HSE06, for the crystal as relaxed in r²SCAN+rVV10", "program": "VASP 6.6.1"}, "caution": "The crystal's structure or ground state is in some doubt; see the notes after the results.", "structure": {"cell": {"a": 3.232, "c": 12.814}, "sites": [["W", "1a", 0, 0, 0], ["Mo", "1d", "1/3", "2/3", 0.5], ["Se", "2g", 0, 0, 0.3687], ["S", "2h", "1/3", "2/3", 0.1204]], "relaxed_in": "r²SCAN+rVV10", "starting_structure": "a calculated one from the Alexandria database"}, "ground_state": {"method": "r²SCAN+rVV10", "program": "our DFT code", "energy_above_hull_meV_per_atom": 13, "magnetic_order": "none"}, "notes_on_the_results": {"notes": ["Not enough of the hybrid's runs finished soundly to give an energy.", "The remaining notes are on the crystal's structure and ground state.", "At its size, the gap in r²SCAN+rVV10 is typically 20 to 40% too narrow, by our tests, and can be under half the real one."]}, "run_times": {"this_calculation": ["Our DFT code, r²SCAN single point, 2 runs (6 atoms): 3 s (98 k-points) and 6 s (432 k-points) on 4 vCPUs (AMD EPYC).", "Our DFT code, r²SCAN single point with band energies, 3 runs (6 atoms): from 6 s (300 k-points, bands at 12 k-points) to 20 s (300 k-points, bands at 124 k-points) on 4 vCPUs, summing to 35 s.", "Our DFT code, HSE06 single point with band energies (6 atoms, 243 k-points, bands at 2 k-points): 54 s on 16 vCPUs (Intel Xeon).", "Our DFT code, HSE06 single point (6 atoms, 243 k-points): 59 s on 16 vCPUs (AMD EPYC).", "Our DFT code, r²SCAN DFPT Γ-point phonons, permittivity and Born charges with their ground state (6 atoms, 300 k-points, further k-points of its own for the field's response): 19 s on 16 vCPUs (AMD EPYC).", "pydefect, finite-size charge corrections, 17 runs: 2 to 4 s each on 4 vCPUs, summing to 47 s."]}}